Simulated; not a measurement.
{"formula": "NbRu", "space_group": "P4/mmm", "property": "Bader charges", "method": {"name": "r²SCAN, with Bader's analysis of the density", "program": "our DFT code", "known_error": "In our tests on over 100 crystals, our DFT code's and VASP's mean charges of an element differed by 0.01 e in the median, and by about 0.3 e at most, in perchlorates, where our DFT code's match a calculation with all the electrons."}, "notes": ["A Bader charge is not an oxidation state: in a salt it's usually smaller, and in an alloy it also counts how the atoms share the space.", "Our own script averages the atoms' charges, and gives any maximum of the density on a bond between two like atoms of a non-metal or metalloid to those atoms.", "Electrons between the atoms, as in an electride, count as an atom's unless the density has a maximum there."], "caution": "The crystal's structure or ground state is in some doubt; see the notes after the results.", "values": {"mean_charges_e": {"Nb": 1.13, "Ru": -1.13}, "mean_basin_volumes_Å3": {"Nb": 13.3, "Ru": 18.3}}, "structure": {"cell": {"a": 3.22, "c": 3.05}, "sites": [["Nb", "1a", 0, 0, 0], ["Ru", "1d", 0.5, 0.5, 0.5]], "relaxed_in": "r²SCAN", "starting_structure": "a calculated one from the Materials Project"}, "ground_state": {"method": "r²SCAN", "program": "our DFT code", "energy_above_hull_meV_per_atom": 94, "magnetic_order": "ferromagnetic"}, "notes_on_the_results": {"notes": ["The remaining notes are on the crystal's structure and ground state.", "The crystal's relaxation began in space group Pm-3m with 2 atoms in the primitive cell, and didn't keep that symmetry.", "The crystal lies 94 meV per atom above another structure of this formula, one built by analogy with a form of Nb₅VRu₆, in space group Immm.", "DFT often gives a metal weak moments that the real one lacks, so this one's may not be real.", "The ground state leaves out spin–orbit coupling, which is strong on Ru, and can change or remove the moments, and with them the order and any gap."]}, "run_times": {"this_property": ["Our DFT code, r²SCAN single point with Bader charges (8 atoms, 1,728 k-points, spin-polarised): 30 s on 16 vCPUs (AMD EPYC)."]}}